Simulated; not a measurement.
{"formula": "La8P3Se5", "space_group": "R-3m", "property": "optical response and colour of a metal", "method": {"name": "r²SCAN+rVV10", "program": "dft", "known_error": "In our tests on 21 metals, its reflectance near 633 nm missed the measured one by 4 percentage points in the median, but by 19 to 28 in copper, TiN and AuAl₂, and in an earlier test by 38 in VN."}, "notes": ["The spectrum is that of independent particles, without local fields or spin–orbit coupling. The free electrons' damping isn't calculated, but taken as 0.1 eV. The transitions between bands are smeared by 0.1 eV, and their lifetimes, which would smooth peaks and dips, are left out.", "A reflectance is a flat surface's at normal incidence, and the colour is that of its mirror reflection in daylight. They and ε are means over polarisations. The film is free-standing and has that mean ε, and the sunlight is AM1.5G. The sphere is far smaller than the wavelength, and a value for a range is a mean over photon energy. The dip is the lowest clear local minimum from 390 to 750 nm, and its place is only rough.", "r²SCAN+rVV10 misplaces the f levels of La, so the transitions from or to them are unreliable.", "The lowest plasmon is taken as the first energy at which ε₁ rises through zero with an ε₂ under 2, or under 5 if that zero is sharp. The strongest peak of energy loss can lie far higher."], "structure": {"cell": {"a": 8.543, "c": 21.23}, "sites": [["La", "6c", 0, 0, 0.2442], ["La", "18h", 0.1626, 0.8374, 0.0879], ["P", "9d", 0.5, 0, 0.5], ["Se", "3a", 0, 0, 0], ["Se", "3b", 0, 0, 0.5], ["Se", "9e", 0.5, 0, 0]], "relaxed_in": "r²SCAN+rVV10", "starting_structure": "a guess, made by putting other elements into another crystal's structure, and relaxing or resizing it with learned potentials"}, "values": {"unscreened_plasma_energy_of_free_electrons_eV": 3.41, "least_unscreened_plasma_energy_over_polarisations_eV": 3.11, "polarisation_of_plasmon_and_onset": "across c", "lowest_plasmon_eV": 1.69, "interband_onset_eV": null, "width_of_clear_window_above_plasmon_eV": 0.18, "reflectance_percent": {"450 nm": 25, "550 nm": 17, "633 nm": 8, "650 nm": 7}, "permittivity_at_633_nm": {"ε1": 2.6, "ε2": 1.3}, "dip_in_reflectance": {"wavelength_nm": 690, "reflectance_percent": 5}, "interband_ε2": {"0.5 eV": 27, "0.75 eV": 9.3, "1 eV": 3.1, "1.25 eV": 1.5, "1.5 eV": 0.97, "2 eV": 1.1, "3 eV": 4.5, "5 eV": 7.1}, "colour_CIELAB": {"L*": 47, "a*": -10, "b*": -16, "C*": 19}, "sunlight_absorbed_by_an_opaque_piece_percent": 54, "daylight_through_a_10_nm_film_percent": 79, "width_of_hyperbolic_range_eV": 0.0, "absorption_of_a_small_sphere_in_water_um2_per_um3": {"400 to 700 nm": 9.7, "700 to 1350 nm": 28}, "mean_interband_ε2_from_800_to_2500_nm": 6.8}, "ground_state": {"method": "r²SCAN+rVV10", "program": "dft", "energy_above_hull_meV_per_atom": 1, "magnetic_order": "none"}, "notes_on_the_results": {"notes": ["The free electrons' plasma energy is 3.41 eV (3.6 across c and 3.1 along c). The plasmon is given for light polarised across c, where the crystal conducts best. With the transitions between bands, the lowest plasmon lies at 1.69 eV, where that polarisation's ε₁ rises through zero and ε₂, with the free electrons' part, is 0.96. By axis, the lowest plasmons are: 1.69 eV across c and 1.67 eV along c.", "Up to 8 eV, the mean ε₂ of the transitions between bands has local peaks of 4.9 at 2.8 eV, 9.0 at 5.6 eV and 8.4 at 6.9 eV. For light polarised across c, the ε₂ of the transitions between bands is already over 1 at 0.3 eV, the lowest energy that is looked at, so no onset is given. But it falls under 1 higher up. Counting only energies below 5 eV, it stays there longest from 1.27 eV, and that stretch ends at 1.87 eV. It stays under 1 from the plasmon up to 1.87 eV, which is a clear window of 0.18 eV.", "Between 0.5 and 5 eV, a small sphere of it in water absorbs with its most prominent peak at 1.45 eV, where its cross-section for each volume is 115 μm² per μm³ and ε is −3.5 + 1.2i for the polarisation that absorbs most. The sphere's plasmon needs ε₁ near −3.5 and a small ε₂.", "From 6.82 eV to 7.00 eV, ε₁ is negative for one polarisation and positive for another. But to count as hyperbolic it has to be larger in size than ε₂ in both, and no such range is 0.05 eV wide. Within that stretch it comes nearest at 6.93 eV, where ε is −0.61 + 8.3i across c and 0.69 + 8.6i along c."]}, "run_times": {"this_property": ["r²SCAN+rVV10 single point with independent-particle optics (16 atoms, 5×5×5 k-mesh, 310 bands, k·p interpolation between the k-points): 71 s on 16 vCPUs (AMD EPYC)."]}}